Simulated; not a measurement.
{"property": "capture of carriers at a defect's level", "host": "α-Al₂O₃", "formula": "Al2O3", "space_group": "R-3c", "defect": "Ca on a site of Al next to Hf on a site of Al", "symbol": "Ca_Al–Hf_Al", "level": "(-1/-2)", "method": "Every value is calculated by DFT, and not measured, in our plane-wave PAW DFT code. Each is under its method's name: the screened hybrid HSE06; DD-r²SCAN, which is r²SCAN with a share of 1/ε∞ = 0.322 of unscreened exact exchange; the middle-range hybrid HISS; or plain r²SCAN, whose gap is too narrow. The cell has 190 sites, on r²SCAN's lattice, with one mean-value k-point and smooth cutoffs centred on 510 eV (HSE06 and HISS) and 540 eV (DD-r²SCAN and r²SCAN). Each charge's start came from a search of many sites, shapes and spins in r²SCAN and HSE06, on an earlier build. HSE06 relaxed those starts. To find two states that a downhill path joins, one charge's structure is then given the other charge and relaxed. Each method relaxed both states at those spins, and followed each along the line through the minima, with closed shells kept unpolarised. Lower electronic states were searched for at both minima's structures, and not at the other points. The points take a looser SCF tolerance than the default, which moved a test's energy by under 0.2 meV. Where the carrier leaves its orbital on the defect, the difference of the two curves is extended as a straight line. Levels have Kumagai and Oba's correction (Phys. Rev. B 89, 195205), and count from that method's own band edges. The ions beyond the cell are added, as a second vibration that a point charge displaces, to the relaxation energies, Huang–Rhys factors, light, barriers and cross-sections. Cross-sections follow Alkauskas, Yan and Van de Walle (Phys. Rev. B 90, 075202), on each method's anharmonic curves. All take HSE06's electron–phonon coupling with the bands within 26 meV of the edge, uncorrected for the cell's charge, and a point charge's Sommerfeld factor at HSE06's harmonic mean mass. That analysis is by our own code. There is no spin–orbit coupling, dispersion term, vibrational entropy or narrowing of the gap by vibrations.", "lab_check": {"result": "This kind missed most of the marks that were set before it was compared with measurements. Only its levels passed. The figures are HSE06's, mostly for Si, Ge and GaN, and no gate oxide or silicon nitride was checked.", "levels": "Passed in HSE06 and DD-r²SCAN, and missed in the other two. 55 of 57 were found, and missed by 0.13 eV on average (10% of the gap), and by up to 0.67. DD-r²SCAN's missed by 0.13, HISS's by 0.18 and r²SCAN's by 0.28. Differences within a host missed by 0.14 eV, which is 90% of their mean size, though those over 0.2 eV had the right sign in 93% of pairs. The only three in oxides (Ga₂O₃ and ZnO) were all about 0.4 eV too shallow (34 to 71% of their depth). HSE06's gaps of GaN and AlN are 8% too narrow, and the other hybrids' 5 to 16% too wide. Oxides' gaps may be further off.", "relaxation_energies": "Missed. 20 were too large by 0.17 eV on average (53% of the measured mean), as an offset and not a factor, and the other hybrids' were larger still. In GaN about 0.07 eV of that comes from how the measured ones are defined. Changes within a host were good to 28%, and those over 0.1 eV had the right sign in 96% of pairs. Ten phonon energies were 37% too low, largely as they leave out the ions beyond the cell.", "light": "Missed. All 16 energies were too low, by 0.45 eV on average (17%; DD-r²SCAN's missed by 12% and HISS's by 11%) and by up to 1.3 in ZnO, though changes over 0.2 eV within a host all had the right sign. Ten widths in GaN were within 11% on average, but their order was unreliable.", "cross_sections": "Missed badly. 30 of 44 got a value. The 16 that release under three times their relaxation energy were off by a median factor of 10, and by up to 10⁵. The other 14 were off by a median factor of about 6,000, and by up to 10¹⁰ or more, nearly all too low, as were all 7 at attractive centres.", "barriers": "Missed. The cross-sections' own had a value for only 11, which missed by 0.02 eV on average, or as much as their size. Of the 16 classical barriers on the curves, 8 were under 0.1 eV, and the rest were 0.12 to 2.3 eV. So a high barrier or a small cross-section here doesn't show that the real capture is slow."}, "known_error": "A random sample, of 69 levels of 25 defects, was repeated in HSE06 in a cell about twice as large, at one k-point. In gaps over 2 eV the levels moved by 0.3% of the gap on average, the relaxation energies by 1.5% of their mean and the barriers by 5% of theirs. In narrower gaps those were 1.3%, 7% and 27%, the last mostly in a few cases. Cross-sections typically moved under twofold, but at worst by over 10⁵ (in Ge). By the later, fuller set of those repeats, about one in nine distances between the minima, and one in seven Huang–Rhys factors, moved by 10% or more. Searching 26 crossings in all coordinates changed their barriers by about 20% of their mean, and lowered 5 by over 0.1 eV. In a small cell, VASP's HSE06 repeated 172 sums of the two relaxation energies to 0.3% of their mean in the wider gaps, and to 0.5% in the narrower. In one more it ended in another electronic state, and was 55% higher. A barrier that rests on an extended curve is rough. Searching 61 defects again, with three times the random moves, found a lower state at 7 of their 183 stable charges (4%).", "definitions": "Q is the mass-weighted distance along the straight line from the higher charge's minimum (x = 0) to the lower's (x = 1). A charge's relaxation energy is its energy at the other's structure above its own minimum. Its phonon energy is from the cell's curvature along Q about that minimum, and its Huang–Rhys factor counts the phonons in its relaxation. A barrier on the curves is the least classical energy at which the two states meet, with the carrier at its band's edge. Tunnelling or a crossing off the line can make a real activation energy far lower, and a repulsive centre's field adds to it. Marcus's is (released − λ)²/4λ, for the mean relaxation energy λ, where the two are within twofold. A capture is inverted if it releases more than the final charge's relaxation energy. Light's energies are vertical ones, between the level and that band's edge. They're given where they lie in the gap and both charges keep the carrier on the defect, and don't show that it glows. A width is at half height, for a Gaussian. It takes one vibration along the line for all those in the cell, and so is narrower than they would give wherever soft and stiff ones both take part. A cross-section is for direct capture by many phonons alone, into one final structure, and is the coefficient over √(3kT/m), with the density-of-states mass. It leaves out capture through excited or hydrogen-like states, other vibrations, Auger capture and light, so a real one can be far larger. The carrier is taken to be in its band, though many oxides trap holes by themselves. A host's atom between the sites, with an empty site beside it, has sometimes just swung aside by about 1 Å, with its bonds whole. A small v is a vacancy.", "notes_with_values_in_HSE06_unless_they_name_another_method": ["Some of these results are doubtful; see the notes after them."], "band_gap_eV": {"HSE06": 8.11, "DD-r²SCAN": 10.15, "HISS": 9.45, "r²SCAN": 7.15}, "level_above_valence_band_eV": {"HSE06": 7.42, "DD-r²SCAN": 8.65, "HISS": 8.22, "r²SCAN": 6.72}, "distance_between_the_minima_u½Å": {"HSE06": 8.01, "DD-r²SCAN": 8.15, "HISS": 8.07, "r²SCAN": 8.03}, "longest_move_of_an_atom_Å": {"HSE06": 0.75, "DD-r²SCAN": 0.72, "HISS": 0.72, "r²SCAN": 0.75}, "part_of_each_relaxation_energy_from_ions_beyond_the_cell_eV": 0.39, "states": [{"charge": -1, "net_spin_μB": 1, "structure_in_HSE06": "One Ca lies on a 6-fold site of Al, with 6 O at 2.08 to 2.32 Å. One Hf lies on a 6-fold site of Al, with 6 O at 1.97 to 2.18 Å. Those two atoms are 3.03 Å apart.", "relaxation_energy_eV": {"HSE06": 2.06, "DD-r²SCAN": 2.12, "HISS": 2.15, "r²SCAN": 2.01}}, {"charge": -2, "net_spin_μB": 0, "structure_in_HSE06": "One Ca lies 0.36 Å from a 6-fold site of Al, with 7 O at 2.08 to 2.49 Å. One Hf lies 0.38 Å from a 6-fold site of Al, with 6 O at 2.03 to 2.21 Å and 1 Al at 2.58 Å. Those two atoms are 3.19 Å apart. Of the host's other atoms, these have drawn apart: Al–O from 1.97 to 2.56 Å and Al–O from 1.97 to 2.87 Å.", "relaxation_energy_eV": {"HSE06": 2.05, "DD-r²SCAN": 2.27, "HISS": 2.25}}], "electron_capture": {"reaction": "Ca_Al–Hf_Al(-1) + e⁻ → Ca_Al–Hf_Al(-2)", "centre": "repulsive", "energy_released_eV": {"HSE06": 0.7, "DD-r²SCAN": 1.5, "HISS": 1.23, "r²SCAN": 0.43}, "Marcus's_barrier_eV": {"HSE06": 0.22, "DD-r²SCAN": 0.05, "HISS": 0.11}, "absorbed_light_that_frees_the_carrier_eV": {"HSE06": 2.76, "DD-r²SCAN": 3.62, "HISS": 3.38, "r²SCAN": 2.44}}, "hole_capture": {"reaction": "Ca_Al–Hf_Al(-2) + h⁺ → Ca_Al–Hf_Al(-1)", "centre": "attractive", "energy_released_eV": {"HSE06": 7.42, "DD-r²SCAN": 8.65, "HISS": 8.22, "r²SCAN": 6.72}, "Marcus's_barrier_eV": {"HSE06": "over 2.5", "DD-r²SCAN": "over 2.5", "HISS": "over 2.5"}, "emitted_light_eV": {"HSE06": 5.35, "DD-r²SCAN": 6.53, "HISS": 6.06, "r²SCAN": 4.71}}, "agreement_between_methods": {"the_level_lies": {"in the gap's upper half": "HSE06, DD-r²SCAN, HISS and r²SCAN"}, "the_electron's_capture_is": {"not inverted": "HSE06, DD-r²SCAN and HISS"}, "the_hole's_capture_is": {"inverted": "HSE06, DD-r²SCAN and HISS"}}, "atoms_in_HSE06": {"orbital_that_takes_the_carrier": "By Löwdin's projections at x = 1 and one k-point, which can make like atoms differ, it has 36% on Hf1 (mostly d), 31% on Al1 (mostly p), 6% on O8 (mostly p) and 5% on O6 (mostly p), and 2% on the half of the atoms that is furthest from the defect.", "bonds_and_near_distances_that_change_most_Å_from_-1_to_-2": ["Al1–O6 2.013 → 2.873", "O6–Ca1 3.259 → 2.490", "Al1–O7 1.993 → 2.563", "Al1–O8 1.987 → 2.508", "O3–Hf1 2.049 → 2.206", "O2–Hf1 2.037 → 2.188"], "columns": "atom | place at x = 0, in Å from the defect's middle | move to x = 1, in Å | moments at x = 0 and 1, in μB | Bader charges likewise", "nearest_atoms": ["Ca1 | 1.18 -0.69 -0.65 | -0.06 -0.01 0.06 | 0.11 0.00 | 1.47 1.53", "Hf1 | -1.18 0.69 0.65 | 0.00 0.01 0.47 | 0.58 0.00 | 2.21 1.76", "O1 | 0.57 1.21 -0.08 | -0.12 -0.01 0.01 | 0.04 0.00 | -1.58 -1.59", "O2 | -2.08 -0.98 -0.11 | 0.14 0.06 -0.03 | 0.04 0.00 | -1.65 -1.67", "O3 | -2.19 2.27 -0.17 | -0.02 -0.05 0.07 | 0.03 0.00 | -1.65 -1.67", "O4 | 3.17 -0.77 -0.03 | -0.03 -0.01 -0.01 | 0.00 0.00 | -1.68 -1.68", "O5 | 0.08 -2.34 -0.03 | 0.04 -0.16 -0.20 | 0.02 0.00 | -1.69 -1.68", "O6 | -0.45 -0.64 2.17 | 0.41 -0.28 -0.56 | 0.03 0.00 | -1.66 -1.62", "O7 | -2.71 0.74 2.18 | -0.33 0.01 -0.21 | 0.02 0.00 | -1.66 -1.62", "O8 | -0.39 2.02 2.18 | 0.08 0.34 -0.17 | 0.01 0.00 | -1.66 -1.63", "O9 | -0.37 -0.69 -2.31 | 0.02 -0.01 -0.05 | 0.01 0.00 | -1.69 -1.69", "O10 | 2.00 -1.97 -2.34 | -0.01 0.00 -0.01 | 0.00 0.00 | -1.69 -1.70", "O11 | 1.95 0.70 -2.35 | -0.01 -0.02 0.01 | 0.00 0.00 | -1.69 -1.70", "Al1 | -1.18 0.72 3.46 | 0.03 -0.01 0.24 | 0.01 0.00 | 2.58 2.17"]}, "host_crystal": {"primitive_cell_Å": ["-4.7596 0.0000 0.0000", "2.3798 -4.1219 0.0000", "-2.3798 1.3740 4.3321"], "supercell_matrix": [[-2, -3, -1], [0, 2, -1], [3, 0, -1]], "nearest_image_Å": 12.7, "means_over_directions_in_r²SCAN": {"optical_permittivity": 3.1, "static_permittivity": 10.1, "mean_longitudinal_optical_phonon_meV": 108}, "masses_of_one_band_and_valley_in_HSE06": {"electron": {"density_of_states": 0.38, "harmonic_mean": 0.38}, "hole": {"density_of_states": 2.1, "harmonic_mean": 0.9}}}, "notes_on_the_results": {"notes_with_values_in_HSE06_unless_they_name_another_method": ["This Ca_Al–Hf_Al(-1) lies 0.27 eV above the lowest that was found at that charge, and so is metastable. The level between the two charges' lowest states is at 7.68 eV from the valence band's edge.", "At the other charge's structure Ca_Al–Hf_Al(-2) has a lower electronic state than the one whose values are given: by 0.45 eV in HSE06 (net spin 2 μB), 0.69 eV in DD-r²SCAN (net spin 2 μB) and 0.58 eV in HISS (net spin 2 μB).", "In HSE06, DD-r²SCAN, HISS and r²SCAN the two states didn't keep one localised orbital and their own minima along the line, so there are no curves."]}, "run_times": ["HSE06 relaxation and search for lower electronic states in our DFT code, 4 runs (190 atoms): 23 to 49 s each on one H100.", "HSE06 in our DFT code: both charges' relaxations, the points of both curves, and the searches for lower electronic states (190 atoms): 258 s on one H100.", "HSE06 relaxation of the perfect supercell, and band edges in the primitive cell, in our DFT code (190 atoms): 22 s on one H200.", "HSE06 electron–phonon couplings with the band edges in our DFT code (190 atoms): 53 s on one H100.", "DD-r²SCAN in our DFT code: both charges' relaxations, the points of both curves, and the searches for lower electronic states (190 atoms): 383 s on one H100.", "DD-r²SCAN relaxation of the perfect supercell, and band edges in the primitive cell, in our DFT code (190 atoms): 14 s on one H200.", "HISS in our DFT code: both charges' relaxations, the points of both curves, and the searches for lower electronic states (190 atoms): 356 s on one H100.", "HISS relaxation of the perfect supercell, and band edges in the primitive cell, in our DFT code (190 atoms): 28 s on one H200.", "r²SCAN in our DFT code: both charges' relaxations, the points of both curves, and the searches for lower electronic states (190 atoms): 866 s on 32 vCPUs (Intel Xeon 6975P-C).", "r²SCAN relaxation of the perfect supercell, and band edges in the primitive cell, in our DFT code (190 atoms): 12 s on 32 vCPUs (AMD EPYC)."]}